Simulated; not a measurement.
{"formula": "FeNi2InN", "space_group": "P4/mmm", "property": "band gap", "method": {"name": "HSE06, without phonons or spin–orbit coupling", "program": "dft", "known_error": "In our tests HSE06 left no gap in two magnets that are measured to have one of about 1 eV or more."}, "notes": ["The calculation keeps the crystal's symmetry, so it could miss a gap that needs orbitals or charges to order, or atoms to pair.", "The remaining notes are on the crystal's structure and ground state.", "r²SCAN can give a metal moments that are too large, or that the real one lacks, and can choose the wrong order."], "values": {"band_gap_eV": 0.0}, "structure": {"cell": {"a": 3.877, "c": 3.838}, "sites": [["Fe", "1a", 0, 0, 0], ["Ni", "2e", 0, 0.5, 0.5], ["In", "1c", 0.5, 0.5, 0], ["N", "1b", 0, 0, 0.5]], "relaxed_in": "r²SCAN", "starting_structure": "a calculated one from the Alexandria database"}, "ground_state": {"method": "r²SCAN", "program": "dft", "energy_above_hull_meV_per_atom": 49, "band_gap_eV": 0.0, "magnetic_order": "ferromagnetic"}, "notes_on_the_results": {"notes": ["Neither spin has a gap at the Fermi level in HSE06."]}, "run_times": {"this_property": ["HSE06 single point with band energies, 2 runs (5 atoms, 250 k-points, bands at 10 k-points, spin-polarised): 20 to 21 s each on 16 vCPUs (AMD EPYC).", "PBEsol+U single point, 2 runs (5 atoms, 54 k-points, spin-polarised): 4 to 5 s each on 4 vCPUs (AMD EPYC).", "PBEsol+U search for the lowest filling of the orbitals (5 atoms, 54 k-points, spin-polarised, light settings): 18 s on 4 vCPUs (AMD EPYC).", "Together these used 13 vCPU-minutes."]}}